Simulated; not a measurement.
{"formula": "AuSb2As2", "space_group": "C2/m", "property": "Mössbauer parameters", "of": {"nucleus": "121Sb"}, "method": {"name": "r²SCAN+rVV10", "program": "dft", "known_error": "In our tests its isomer shifts missed 16 measured ones by 0.5 mm/s on average, and its quadrupole couplings missed 83 measured ones of various elements, three of them Sb's, by 10% in the median."}, "notes": ["The parameters are for atoms at rest. Velocities are for the γ ray of 37.13 keV. The coupling is eQVzz, for the ground level's tabulated quadrupole moment Q of −543 mb (Stone, IAEA, INDC(NDS)-0833, 2021).", "The isomer shift is against InSb, from the density at the nucleus by a straight line that is fitted to the measured shifts of 16 sites. In our tests that line put InSb itself at +0.47 mm/s, and not at zero. How well it ranks similar crystals hasn't been tested.", "Spin–orbit coupling is left out, which can move the gradients at and beside Au and Sb. In our tests it moved some heavy elements' by next to nothing, and Bi's in Bi₂Se₃ by over half.", "Where the asymmetry is near 1, the signs and Vzz's axis say little."], "caution": "Some of these results are doubtful; see the notes after them.", "structure": {"cell": {"a": 12.186, "b": 4.008, "c": 5.153, "beta": 110.56}, "sites": [["Au", "2a", 0, 0, 0], ["Sb", "4i", 0.2055, 0, 0.7773], ["As", "4i", 0.4069, 0, 0.6708]], "relaxed_in": "r²SCAN+rVV10", "starting_structure": "a calculated one from the Alexandria database"}, "values": {"sites": {"Sb": {"isomer_shift_mm_per_s": -2.72, "quadrupole_coupling_mm_per_s": 1.11, "Vzz_1e21_V_per_m2": -2.53, "asymmetry": 0.93, "Vzz_axis": "at 55° to its shortest bond (to As)"}}}, "ground_state": {"method": "r²SCAN+rVV10", "program": "dft", "energy_above_hull_meV_per_atom": 100, "magnetic_order": "none"}, "notes_on_the_results": {"notes": ["At Sb, a coarser mesh of k-points changes the quadrupole coupling by 0.09 mm/s.", "By Löwdin's projections, Sb's valence shell holds 1.77 s and 3.03 p electrons, of which the p orbital along the axis of Vzz holds 1.02 electrons, and the two across it 1.00 each on average. These counts move charge from anions to cations, so they compare only between sites with like neighbours, and to about 0.03 electron. In our tests an imbalance of under 0.2 electron followed the gradient poorly. In a few test crystals an s electron was worth about −19 mm/s of shift, and a p electron +1.", "The remaining notes are on the crystal's structure and ground state.", "The crystal's relaxation began in space group P-1 with 5 atoms in the primitive cell, and ended within 0.03 Å of the higher symmetry of space group C2/m."]}, "run_times": {"this_property": ["r²SCAN+rVV10 single point with electric field gradients, 2 runs (5 atoms): 31 s (3,718 k-points) and 31 s (1,710 k-points) on 16 vCPUs.", "r²SCAN+rVV10 single point (5 atoms, 840 k-points): 32 s on 16 vCPUs (Intel Xeon).", "Together these used 25 vCPU-minutes."]}}